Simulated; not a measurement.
{"formula": "MoSeS", "space_group": "P-6m2", "property": "point defect", "of": {"defect": "Se on S's site"}, "method": {"name": "HSE06 supercell at one k-point, with the atoms held where r²SCAN+rVV10 left them after a search in PBEsol, and corrected for its size", "program": "VASP 6.6.1, with our DFT code for the band gap and the permittivities, and pydefect 0.10.1 for the correction", "known_error": "This sort of defect wasn't checked systematically, but donors' levels deeper than 0.1 eV were 0.3 eV from measured ones on average, and anion vacancies' 0.5 eV."}, "notes": ["Charges from +2 to −2 were calculated, in a supercell of 54 atoms whose images lie 9.7 Å apart. There, at one mean-value k-point, away from Γ, VASP relaxed 13 defect structures with PBEsol, and then, with r²SCAN+rVV10, the best at each charge that the defect held. A relaxation stops, often at its first step in the second functional, once it is predicted to gain under 4 meV more in the first or 8 meV in the second, and that gain is counted. One that runs out of steps may have up to 50 meV left. The size correction (after Kumagai and Oba) uses a static permittivity of 6.4 to 15.8 by axis.", "VASP then ran HSE06 on one of the defect's structures and on the perfect cell, with the atoms held. Those are the states that were stable in r²SCAN or might become so, and the hybrid hasn't tested any other charge. The valence-band top is the perfect cell's highest level, moved by r²SCAN's step from its k-point to the true top, and the gap of 1.0 eV is HSE06's by our DFT code.", "An electron that might trap itself beside it wasn't sought. Only the nearest neighbours are listed, so longer bonds may be left out."], "caution": "The crystal's structure or ground state is in some doubt; see the notes after the results.", "values": {"host_band_gap_eV": 0.99, "stable_charges": [0], "transition_levels": []}, "structure": {"cell": {"a": 3.237, "c": 12.766}, "sites": [["Mo", "1a", 0, 0, 0], ["Mo", "1d", "1/3", "2/3", 0.5], ["Se", "2g", 0, 0, 0.3683], ["S", "2h", "1/3", "2/3", 0.1204]], "relaxed_in": "r²SCAN+rVV10", "starting_structure": "a calculated one from the Alexandria database"}, "ground_state": {"method": "r²SCAN+rVV10", "program": "our DFT code", "energy_above_hull_meV_per_atom": 13, "magnetic_order": "none"}, "notes_on_the_results": {"notes": ["The defect is neutral at every Fermi level, with no level found in the gap. No positive state was found to be stable in the gap. No negative state was found to be stable in the gap.", "Counting from the valence-band top, the study from r²SCAN+rVV10's energies, in the same gap, has no level in the gap.", "At a charge of 0, it has 3 Mo at 2.54 Å, where S had 3 Mo at 2.42 Å.", "The remaining notes are on the crystal's structure and ground state.", "At its size, the gap in r²SCAN+rVV10 is typically 20 to 40% too narrow, by our tests, and can be under half the real one."]}, "run_times": {"this_property": ["Our DFT code, r²SCAN single point, 2 runs (6 atoms): 5 s (98 k-points) and 7 s (432 k-points) on 4 vCPUs (AMD EPYC).", "Our DFT code, r²SCAN single point with band energies, 3 runs (6 atoms): from 6 s (300 k-points, bands at 13 k-points) to 13 s (300 k-points, bands at 124 k-points) on 4 vCPUs (AMD EPYC), summing to 30 s.", "Our DFT code, HSE06 single point with band energies (6 atoms, 243 k-points, bands at 2 k-points): 40 s on 16 vCPUs (AMD EPYC).", "Our DFT code, HSE06 single point (6 atoms, 243 k-points): 28 s on 16 vCPUs (AMD EPYC).", "Our DFT code, r²SCAN DFPT Γ-point phonons, permittivity and Born charges with their ground state (6 atoms, 300 k-points, further k-points of its own for the field's response): 24 s on 16 vCPUs (AMD EPYC).", "pydefect, finite-size charge corrections, 13 runs: 2 to 3 s each on 4 vCPUs (AMD EPYC), summing to 29 s.", "Its runs, timed or not, include those on the perfect crystal, and the semilocal search for the defect's structures."]}}